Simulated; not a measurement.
{"formula": "Cu3Cr3Te8", "space_group": "R-3m", "property": "altermagnetism and spin splitting", "method": {"name": "r²SCAN", "program": "dft", "known_error": "Its classing of a given order agreed with a second analysis for all 137 antiferromagnets in our tests, so it is as sure as the calculated order and structure."}, "notes": ["The values leave out spin–orbit coupling.", "The remaining notes are on the crystal's structure and ground state.", "r²SCAN can give a metal moments that are too large, or that the real one lacks, and can choose the wrong order."], "structure": {"cell": {"a": 7.861, "c": 19.531}, "sites": [["Cu", "3a", 0, 0, 0], ["Cu", "6c", 0, 0, 0.3743], ["Cr", "9d", 0.5, 0, 0.5], ["Te", "6c", 0, 0, 0.2433], ["Te", "18h", 0.1577, 0.8423, 0.086]], "relaxed_in": "r²SCAN", "starting_structure": "a calculated one from the Alexandria database"}, "values": {"is_altermagnet": false, "largest_spin_moment_within_a_sphere_μB": 3.06}, "ground_state": {"method": "r²SCAN", "program": "dft", "energy_above_hull_meV_per_atom": 34, "magnetic_order": "antiferromagnetic"}, "notes_on_the_results": {"notes": ["In the calculated order, spins are parallel out to 6.81 Å, and opposed in all of the Cr–Cr pairs at 6.89 Å and in none at 7.86 Å. The real crystal's pattern can be another.", "It isn't an altermagnet, since a translation takes one spin's atoms to the other's, which makes the two spins' bands the same at every k-point. None of the orders that were searched is one."]}}